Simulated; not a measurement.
{"material": "amorphous SiO₂/largely crystalline HfO₂ with an oxide layer of 75% Eu and 25% U", "family": "dipole layers between amorphous silica and largely crystalline hafnia", "design": {"dopant": "Eu", "codopant": "U", "share": 25}, "added_cations_1e14_per_cm2": {"Eu": 5.44, "U": 1.81}, "method": "Learned potentials made this structure. NEP89 quenched the two films, and PET-MAD relaxed them, and then, with every mass set to 25 u, melted the middle of the stack at 5000 K, held it at 3200 K for 4.5 ps, cooled it to 1400 K in 9 ps and then to 100 K, and relaxed it. r²SCAN in VASP at 420 eV (PAW, Γ point, dipole correction) then relaxed it for up to 12 steps, towards 0.12 eV/Å. Atoms tagged 0 stayed where the potentials put them, and those tagged 2 moved as one body. A threshold shift is the vacuum step of a blank, which is the same stack with a layer of HfO₂, less this stack's. The learned potential is poor for open 4f shells, so it melted Y in place of Eu, and only the DFT relaxation tells the two apart. There Eu is trivalent, with its 4f electrons held in the core, so their levels are left out of the gap. Our DFT code has no PAW file of Eu, Gd or Yb with 4f in the core, so VASP calculated these cells. The undoped ones are our DFT code's.", "check_against_measurements": "This method missed its check: for six elements, differences between mean shifts were 0.32 V off, where 0.25 was allowed and predicting no change gives 0.44. That supports a large change's direction, and not its size. The other quantities are unchecked. No measured shift was compared for Eu. No measured shift was compared for U.", "limits": "There is no silicon channel, gate metal or fixed charge, and the layer was put at the interface by hand. The potentials have no explicit long-range electrostatics. PET-MAD's energies favour large dipoles more than r²SCAN's do, so it probably exaggerates differences between layers. The slab's free faces can set its gap. The melt's height is fixed by an assumed volume for each oxide, which the added thickness mostly repeats.", "note": "This is one small glass. Its step scatters from glass to glass by 0.6 to 1.2 V, depending on the layer, so only the mean of many is a prediction. A state's shares are of its weight inside VASP's PAW spheres, and another division would give other shares.", "zero_of_the_shifts": "The blank only adds HfO₂ to HfO₂, which should shift nothing, yet its vacuum step lies 0.26 ± 0.05 V from that of the stack with no layer, for an unknown cause. So the zero of these shifts is unsure by about that much, and those from the blank were mostly more negative than the measured ones.", "threshold_shift_of_all_cells_V": {"mean": -0.337, "standard_error": 0.071, "cells": 123, "mean_from_the_stack_with_no_layer": -0.099}, "r2SCAN": {"vacuum_step_hafnia_less_silica_eV": -0.158, "slab_gap_eV": 1.169, "highest_filled_state_shares": {"Si": 0.0, "O": 0.95, "Hf": 0.05, "Eu": 0.0, "U": 0.0}, "lowest_empty_state_shares": {"Si": 0.0, "O": 0.01, "Hf": 0.0, "Eu": 0.0, "U": 0.99}, "threshold_shift_V": -1.09, "largest_force_left_eV_per_angstrom": 0.164, "dopants": {"Eu": {"effective_coordination_number": 5.83, "oxygen_bond_angstrom": 2.34, "share_of_its_oxygens_on_Si": 0.57, "share_of_its_oxygens_on_Hf": 0.57}, "U": {"effective_coordination_number": 4.36, "oxygen_bond_angstrom": 1.999, "share_of_its_oxygens_on_Si": 0.4, "share_of_its_oxygens_on_Hf": 0.5}}, "Si_O_Si_bridges": 39, "oxygens_on_one_Si": 18, "O_O_bonds": 0}, "structure_from_the_learned_potentials": {"cell_angstrom": [10.5, 10.5, 30.0], "elements": "Si O O O O O O Si O Si O O Si O Si Si O O O O O O O Si O Si Si Si O Si O O Si O Si O O O Si Si O O O O O O Si Si O O O O O O Si Si O O O O O Si Si O O O O Si O Si O Si Hf O O Hf O O Hf Hf Hf O O Hf O O Hf O O O O O O Hf Hf O O Hf O O O O O O O O Hf O O Hf O O Hf Hf O O Hf O O O O O O Hf O Hf O O O Hf O O O Hf Hf Hf Hf O O O O O Hf Hf O O O O Eu Eu O U Eu O Eu O Eu O O O U O O O O Eu O", "tags": "11101010101011101001100101010110001111101001011000011100110100110100000121111222111222112121221211121112111222122122121122212111121221212121222211111111111111111111111", "positions_angstrom": [[8.306, 3.208, 11.792], [4.256, 7.771, 10.593], [2.913, 4.778, 13.621], [4.388, 4.452, 6.367], [3.616, 8.778, 16.376], [7.135, 4.186, 6.3], [2.557, 9.398, 11.926], [8.097, 5.47, 6.675], [7.321, 2.107, 12.29], [2.338, 1.19, 6.111], [6.031, 1.419, 10.114], [5.652, 2.505, 7.744], [5.75, 7.586, 9.933], [6.679, 6.295, 10.321], [1.784, 5.341, 12.599], [0.326, 8.301, 8.736], [9.129, 7.824, 14.312], [5.387, 7.601, 8.345], [7.51, 8.94, 7.278], [4.326, 0.904, 12.002], [6.534, 6.546, 13.411], [2.685, 3.723, 8.079], [7.8, 0.941, 7.869], [0.886, 2.715, 11.32], [9.202, 10.196, 5.723], [2.824, 0.43, 12.559], [0.176, 9.542, 6.054], [9.672, 2.239, 15.772], [9.549, 5.746, 5.974], [4.701, 2.122, 10.903], [8.817, 7.093, 11.702], [5.148, 8.707, 6.083], [6.307, 1.23, 8.516], [0.181, 9.492, 7.668], [2.691, 8.074, 10.957], [0.457, 5.557, 13.512], [9.478, 8.408, 9.623], [4.973, 8.746, 13.369], [7.329, 5.091, 9.426], [5.132, 10.328, 6.339], [1.064, 8.914, 15.395], [1.743, 5.409, 6.139], [5.978, 4.854, 8.581], [1.525, 4.216, 11.47], [0.517, 6.892, 7.946], [3.526, 2.025, 9.798], [5.704, 7.664, 14.291], [0.481, 6.482, 6.372], [0.49, 7.967, 5.586], [2.345, 2.781, 5.654], [3.814, 0.568, 5.794], [6.83, 8.718, 10.467], [1.666, 8.303, 9.725], [9.841, 2.734, 11.711], [2.765, 4.144, 6.509], [6.256, 7.944, 7.014], [7.89, 3.94, 10.389], [7.788, 1.218, 18.287], [8.501, 5.274, 8.251], [4.892, 3.492, 11.685], [6.557, 0.323, 5.676], [7.849, 10.387, 6.607], [6.572, 1.797, 15.402], [2.254, 6.843, 12.002], [1.267, 0.123, 5.482], [0.954, 2.414, 9.73], [5.297, 0.058, 7.965], [2.272, 2.344, 8.824], [1.971, 1.234, 7.695], [5.749, 4.013, 7.19], [7.004, 6.656, 6.395], [8.496, 8.498, 10.927], [10.072, 2.401, 24.083], [7.431, 7.503, 20.836], [2.124, 6.578, 15.706], [1.444, 5.992, 20.181], [2.075, 6.65, 18.297], [3.674, 4.15, 24.51], [2.232, 7.649, 22.988], [4.822, 5.898, 24.076], [7.408, 7.502, 17.025], [8.158, 6.13, 18.425], [7.565, 4.182, 20.819], [10.07, 5.9, 24.092], [6.072, 5.899, 22.491], [6.114, 0.648, 24.457], [0.863, 2.629, 20.197], [2.353, 2.448, 18.887], [8.922, 7.652, 24.518], [6.488, 8.437, 15.491], [8.926, 0.657, 24.518], [2.096, 0.663, 20.828], [8.923, 4.149, 24.513], [4.821, 9.396, 24.082], [5.123, 9.672, 17.366], [0.822, 9.394, 22.506], [10.221, 4.448, 19.894], [9.254, 10.26, 18.031], [10.146, 1.275, 19.43], [0.865, 4.152, 24.456], [2.141, 4.23, 20.877], [5.733, 1.125, 16.668], [10.13, 3.276, 16.973], [3.35, 9.397, 22.694], [8.034, 2.571, 15.708], [0.793, 9.482, 18.08], [4.224, 2.705, 17.026], [8.601, 2.402, 22.694], [0.866, 0.651, 24.456], [7.487, 7.651, 22.984], [8.957, 9.463, 19.844], [3.674, 7.649, 24.509], [10.073, 9.4, 24.093], [8.694, 5.911, 20.336], [8.6, 9.403, 22.707], [3.346, 5.899, 22.693], [0.672, 7.659, 16.866], [0.828, 2.4, 22.501], [2.163, 7.693, 20.888], [7.234, 0.737, 20.861], [0.82, 5.904, 22.504], [3.352, 2.398, 22.7], [6.115, 4.156, 24.456], [3.656, 1.06, 19.604], [3.674, 0.647, 24.512], [6.953, 9.336, 20.187], [5.074, 2.4, 19.156], [6.767, 0.61, 14.402], [10.266, 5.828, 16.479], [7.488, 0.652, 22.99], [10.25, 7.104, 20.106], [8.599, 5.902, 22.703], [6.114, 7.645, 24.452], [8.691, 4.68, 17.077], [7.485, 4.152, 22.984], [3.739, 6.605, 16.983], [4.821, 2.399, 24.089], [5.013, 9.912, 19.439], [6.075, 2.405, 22.506], [7.242, 3.738, 18.165], [0.864, 7.651, 24.466], [6.075, 9.395, 22.499], [2.236, 4.148, 22.984], [2.237, 0.648, 22.985], [5.497, 3.059, 15.184], [7.131, 9.314, 18.084], [8.61, 9.769, 11.859], [3.532, 0.549, 17.673], [5.107, 4.58, 13.583], [6.669, 0.048, 12.392], [7.672, 5.791, 15.775], [7.258, 2.467, 19.649], [1.786, 0.336, 16.199], [0.047, 2.757, 14.554], [0.634, 9.272, 20.333], [4.021, 4.663, 17.095], [2.808, 8.271, 14.271], [5.427, 7.474, 17.755], [8.223, 4.452, 12.936], [10.0, 0.746, 16.297], [8.757, 6.23, 13.624], [9.221, 8.383, 17.038], [2.591, 2.508, 16.006], [1.754, 1.561, 12.089], [2.763, 0.129, 14.128], [1.34, 4.351, 15.481], [4.587, 6.63, 14.94]]}, "structure_after_r2SCAN": {"cell_angstrom": [10.5, 10.5, 30.0], "elements": "Si O O O O O O Si O Si O O Si O Si Si O O O O O O O Si O Si Si Si O Si O O Si O Si O O O Si Si O O O O O O Si Si O O O O O O Si Si O O O O O Si Si O O O O Si O Si O Si Hf O O Hf O O Hf Hf Hf O O Hf O O Hf O O O O O O Hf Hf O O Hf O O O O O O O O Hf O O Hf O O Hf Hf O O Hf O O O O O O Hf O Hf O O O Hf O O O Hf Hf Hf Hf O O O O O Hf Hf O O O O Eu Eu O U Eu O Eu O Eu O O O U O O O O Eu O", "tags": "11101010101011101001100101010110001111101001011000011100110100110100000121111222111222112121221211121112111222122122121122212111121221212121222211111111111111111111111", "positions_angstrom": [[8.33, 3.294, 11.831], [4.307, 7.839, 10.583], [3.067, 4.909, 13.531], [4.388, 4.452, 6.367], [3.854, 8.937, 16.352], [7.135, 4.186, 6.3], [2.633, 9.462, 11.85], [8.097, 5.47, 6.675], [7.201, 2.356, 12.399], [2.338, 1.19, 6.111], [6.069, 1.452, 10.109], [5.652, 2.505, 7.744], [5.787, 7.628, 9.923], [6.691, 6.319, 10.315], [1.87, 5.415, 12.56], [0.326, 8.301, 8.736], [9.262, 7.979, 14.28], [5.387, 7.601, 8.345], [7.51, 8.94, 7.278], [4.367, 1.003, 11.994], [6.732, 6.636, 13.419], [2.685, 3.723, 8.079], [7.8, 0.941, 7.869], [0.869, 2.734, 11.335], [9.202, 10.196, 5.723], [2.874, 0.485, 12.512], [0.176, 9.542, 6.054], [9.89, 2.398, 15.759], [9.549, 5.746, 5.974], [4.72, 2.168, 10.843], [8.851, 7.205, 11.73], [5.148, 8.707, 6.083], [6.307, 1.23, 8.516], [0.181, 9.492, 7.668], [2.733, 8.134, 10.888], [0.612, 5.761, 13.529], [9.494, 8.42, 9.621], [5.212, 8.857, 13.354], [7.331, 5.103, 9.43], [5.132, 10.328, 6.339], [1.232, 8.94, 15.369], [1.743, 5.409, 6.139], [5.978, 4.854, 8.581], [1.472, 4.243, 11.52], [0.517, 6.892, 7.946], [3.535, 1.978, 9.76], [5.91, 7.76, 14.299], [0.481, 6.482, 6.372], [0.49, 7.967, 5.586], [2.345, 2.781, 5.654], [3.814, 0.568, 5.794], [6.878, 8.754, 10.409], [1.699, 8.361, 9.666], [9.813, 2.679, 11.71], [2.765, 4.144, 6.509], [6.256, 7.944, 7.014], [7.927, 3.989, 10.41], [8.136, 1.402, 18.27], [8.501, 5.274, 8.251], [4.879, 3.595, 11.511], [6.557, 0.323, 5.676], [7.849, 10.387, 6.607], [6.781, 1.976, 15.482], [2.302, 6.881, 11.88], [1.267, 0.123, 5.482], [0.961, 2.456, 9.738], [5.297, 0.058, 7.965], [2.272, 2.344, 8.824], [1.971, 1.234, 7.695], [5.749, 4.013, 7.19], [7.004, 6.656, 6.395], [8.51, 8.587, 10.909], [10.502, 2.621, 24.017], [7.84, 7.701, 20.783], [2.354, 6.695, 15.738], [1.793, 6.208, 20.193], [2.353, 6.844, 18.283], [4.104, 4.369, 24.444], [2.662, 7.868, 22.922], [5.252, 6.118, 24.01], [7.63, 7.62, 17.038], [8.443, 6.255, 18.392], [7.999, 4.372, 20.774], [10.5, 6.12, 24.025], [6.502, 6.119, 22.425], [6.544, 0.868, 24.391], [1.312, 2.836, 20.15], [2.895, 2.671, 18.839], [9.352, 7.871, 24.452], [6.708, 8.52, 15.49], [9.356, 0.877, 24.452], [2.469, 0.929, 20.783], [9.353, 4.368, 24.447], [5.251, 9.615, 24.015], [5.369, 9.804, 17.367], [1.252, 9.613, 22.44], [10.627, 4.655, 19.885], [9.484, 10.352, 17.906], [10.565, 1.502, 19.418], [1.295, 4.371, 24.39], [2.549, 4.44, 20.819], [5.905, 1.314, 16.737], [10.39, 3.39, 16.99], [3.78, 9.617, 22.628], [8.248, 2.778, 15.79], [1.001, 9.611, 17.971], [4.325, 2.842, 17.181], [9.031, 2.621, 22.628], [1.296, 0.87, 24.39], [7.917, 7.87, 22.918], [9.252, 9.682, 19.748], [4.104, 7.868, 24.442], [10.503, 9.619, 24.027], [9.075, 6.111, 20.283], [9.03, 9.622, 22.641], [3.776, 6.118, 22.626], [0.884, 7.742, 16.868], [1.258, 2.619, 22.434], [2.541, 7.907, 20.841], [7.615, 0.906, 20.826], [1.25, 6.123, 22.438], [3.782, 2.617, 22.633], [6.545, 4.375, 24.39], [4.102, 1.165, 19.681], [4.104, 0.866, 24.446], [7.29, 9.502, 20.168], [5.514, 2.496, 19.261], [7.084, 0.732, 14.558], [10.502, 5.933, 16.497], [7.918, 0.871, 22.924], [10.601, 7.317, 20.015], [9.029, 6.121, 22.637], [6.544, 7.865, 24.386], [8.932, 4.793, 17.043], [7.915, 4.371, 22.918], [3.974, 6.757, 16.978], [5.251, 2.618, 24.022], [5.363, 10.039, 19.47], [6.505, 2.625, 22.44], [7.523, 3.89, 18.227], [1.294, 7.87, 24.4], [6.505, 9.614, 22.433], [2.666, 4.368, 22.917], [2.667, 0.867, 22.919], [5.721, 3.198, 15.163], [7.391, 9.472, 18.031], [8.636, 9.884, 11.803], [3.797, 0.606, 17.805], [5.328, 4.584, 13.467], [6.721, 0.161, 12.53], [7.93, 5.932, 15.76], [7.648, 2.627, 19.687], [2.054, 0.365, 16.22], [0.19, 2.989, 14.518], [0.955, 9.537, 20.262], [4.133, 4.794, 17.039], [2.966, 8.288, 14.188], [5.662, 7.628, 17.762], [8.374, 4.563, 12.925], [10.218, 0.888, 16.232], [8.93, 6.343, 13.625], [9.435, 8.49, 16.996], [2.845, 2.548, 15.994], [1.766, 1.584, 12.073], [2.89, 0.162, 14.07], [1.639, 4.474, 15.53], [4.774, 6.756, 14.938]]}, "run_times": ["melt and quench of 2 cells with the learned potential PET-MAD, 64 runs (167 atoms): 3,577 to 6,317 s each on 4 vCPUs (AMD EPYC, Intel Xeon).", "r²SCAN relaxation in VASP, 128 runs (167 atoms): 1,064 to 16,756 s each on 16 vCPUs (AMD EPYC, Intel Xeon).", "HSE06 single point in VASP, 4 runs (167 atoms): 1,799 to 2,546 s each on 16 vCPUs (AMD EPYC)."]}